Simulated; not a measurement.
{"material": "amorphous Hf₀.₇Si₀.₃O₂ on InGaAs₂", "family": "amorphous insulators on silicon, germanium and other cubic channels", "design": {"channel": "InGaAs2", "host": "Hf", "guest": "Si", "share": 0.3, "nitrogen": 0}, "what": "one cell of amorphous Hf₀.₇Si₀.₃O₂", "formula": "Hf24O68Si10", "method": "Quenched from the melt with the learned potential PET-MAD, which also gave the vibrations, and relaxed with its cell in r²SCAN (our DFT code). The gap with vibrations is from one snapshot, so its difference from the gap at rest is noisy. A gap is at Γ. It passes over one filled level for every 20 anions, and up to as many empty ones that are spread over fewer than ten atoms. The optical permittivity is from r²SCAN in VASP.", "check_against_measurements": {"summary": "This method failed its check, against internal photoemission from one group on 12 channels and photoemission from seven groups on silicon. Between channels, a change in the insulator's conduction edge over the channel's valence edge was 0.68 eV off (root mean square), where 0.5 was allowed and predicting no change gives 0.70. A change of insulator was 0.69 eV off for electrons, against 0.64, and 0.87 for holes, against 0.92. Without silica, both were about twice as far off as predicting no change. Against internal photoemission, the conduction edges of insulators other than silica lay 0.5 eV too low on silicon, on average, and 0.5 eV too high on germanium. Barriers for holes were 0.7 eV too high on average, and Al₂O₃'s and HfO₂'s on silicon 0.9 to 2.3 eV too high. Nine of the alloy channels weren't compared, SiGe among them. The channel's gap, which the barrier for electrons subtracts, is unchecked, as are the density, the permittivity and the bonds.", "properties": {}}, "caveats": ["By our own rule, a cell is partly crystallised if its cations' strongest Bragg peak is over half a perfect crystal's. Glassy ones have 0.15 to 0.4 of it, and some lie between.", "The hybrid's gaps of these glasses can miss those of real films by about 2 eV either way. Silica's is 9.9 eV against a measured 8.9 (Afanas'ev and Stesmans, 2000)."], "quench_ps": 13.8, "partly_crystallised": false, "density_g_cm3": 6.567, "optical_permittivity_zz": 3.287, "gap_ev": {"r2scan": 4.978, "hse06": 6.066, "dielectric_dependent_pbe0": 7.304, "dielectric_dependent_pbe0_with_vibrations": 6.899}, "cations": {"Hf": {"anions_around": 6.083, "median_bond_angstrom": 2.089}, "Si": {"anions_around": 4.0, "median_bond_angstrom": 1.633}}, "largest_force_left_ev_angstrom": 0.036, "structure_from_learned_potential": {"lattice_angstrom": [[11.284, 0.0, 0.0], [0.0, 11.284, 0.0], [0.0, 0.0, 11.284]], "sites_fractional": [["O", 0.2673, 0.703, 0.9001], ["O", 0.9058, 0.1788, 0.8479], ["O", 0.6865, 0.1507, 0.0351], ["O", 0.709, 0.602, 0.6937], ["Si", 0.6555, 0.0326, 0.955], ["O", 0.3164, 0.032, 0.7086], ["O", 0.7265, 0.6805, 0.1835], ["O", 0.5715, 0.0979, 0.858], ["O", 0.8713, 0.5067, 0.8371], ["Si", 0.8635, 0.8736, 0.9081], ["Hf", 0.659, 0.4971, 0.8361], ["Hf", 0.2486, 0.1235, 0.0742], ["O", 0.32, 0.3156, 0.6449], ["O", 0.5044, 0.5784, 0.837], ["Hf", 0.886, 0.6369, 0.705], ["O", 0.9159, 0.9578, 0.3059], ["O", 0.1436, 0.9446, 0.3426], ["Hf", 0.379, 0.3698, 0.1805], ["Si", 0.0142, 0.0904, 0.8834], ["O", 0.9716, 0.9638, 0.9356], ["O", 0.7894, 0.3629, 0.2032], ["O", 0.8777, 0.6707, 0.5284], ["O", 0.3533, 0.5517, 0.1731], ["O", 0.4612, 0.7294, 0.0507], ["Hf", 0.1925, 0.1735, 0.6713], ["O", 0.8342, 0.8048, 0.0281], ["Hf", 0.0209, 0.5391, 0.4903], ["Hf", 0.0362, 0.0682, 0.4474], ["O", 0.2419, 0.7436, 0.2478], ["O", 0.7125, 0.0829, 0.2765], ["O", 0.9168, 0.449, 0.6055], ["O", 0.5902, 0.9573, 0.0594], ["O", 0.2598, 0.7822, 0.6873], ["O", 0.4245, 0.9039, 0.8643], ["Si", 0.1846, 0.8087, 0.3644], ["Hf", 0.6653, 0.5107, 0.5431], ["O", 0.4732, 0.1194, 0.368], ["Hf", 0.6483, 0.2493, 0.5701], ["Hf", 0.4901, 0.0042, 0.7153], ["Si", 0.8005, 0.4202, 0.334], ["Si", 0.3622, 0.341, 0.7813], ["O", 0.355, 0.3633, 0.3489], ["Hf", 0.4224, 0.8936, 0.0489], ["O", 0.7947, 0.1724, 0.6147], ["O", 0.4591, 0.4217, 0.0203], ["Si", 0.7868, 0.6723, 0.0574], ["Hf", 0.6396, 0.7015, 0.3326], ["Hf", 0.9028, 0.8245, 0.4291], ["Hf", 0.2155, 0.615, 0.7543], ["O", 0.2904, 0.4562, 0.8406], ["O", 0.7148, 0.5388, 0.3653], ["O", 0.9714, 0.372, 0.0018], ["O", 0.2879, 0.2351, 0.8487], ["O", 0.7023, 0.6174, 0.9582], ["O", 0.0963, 0.1656, 0.9785], ["O", 0.0633, 0.6218, 0.6684], ["O", 0.2157, 0.107, 0.5], ["O", 0.2426, 0.3142, 0.0782], ["O", 0.533, 0.2745, 0.1723], ["O", 0.6984, 0.357, 0.953], ["O", 0.8927, 0.7832, 0.8015], ["O", 0.0863, 0.3044, 0.7626], ["Hf", 0.3414, 0.442, 0.5013], ["Hf", 0.1462, 0.346, 0.923], ["O", 0.3451, 0.5776, 0.636], ["Si", 0.856, 0.0844, 0.2669], ["O", 0.7484, 0.9569, 0.8792], ["O", 0.5262, 0.406, 0.5411], ["O", 0.093, 0.5264, 0.9072], ["O", 0.53, 0.1317, 0.6094], ["O", 0.0732, 0.7273, 0.4106], ["O", 0.7066, 0.3743, 0.6873], ["O", 0.2407, 0.1361, 0.2442], ["O", 0.7373, 0.3445, 0.4408], ["O", 0.9238, 0.1708, 0.3617], ["O", 0.0286, 0.185, 0.5898], ["O", 0.5002, 0.8594, 0.6215], ["O", 0.304, 0.8436, 0.4458], ["O", 0.9338, 0.4661, 0.3564], ["O", 0.3392, 0.6062, 0.4094], ["Hf", 0.4009, 0.7332, 0.5564], ["Hf", 0.5423, 0.2649, 0.9744], ["O", 0.1657, 0.4497, 0.5034], ["O", 0.4231, 0.1338, 0.0449], ["O", 0.4091, 0.9665, 0.2136], ["O", 0.4759, 0.7311, 0.2808], ["Hf", 0.3199, 0.0367, 0.3655], ["O", 0.5011, 0.335, 0.8088], ["Hf", 0.9081, 0.2832, 0.6854], ["Hf", 0.2533, 0.9023, 0.8212], ["Si", 0.355, 0.6561, 0.2739], ["Hf", 0.5502, 0.0991, 0.2136], ["O", 0.1132, 0.0448, 0.7843], ["O", 0.2484, 0.9539, 0.003], ["O", 0.9629, 0.94, 0.539], ["O", 0.731, 0.8265, 0.402], ["Hf", 0.4003, 0.5917, 0.9707], ["O", 0.895, 0.1322, 0.1363], ["O", 0.9097, 0.5917, 0.0575], ["Si", 0.9572, 0.5096, 0.9526], ["Hf", 0.8278, 0.2738, 0.0601], ["O", 0.5597, 0.6494, 0.4988]]}, "structure_after_r2scan": {"lattice_angstrom": [[11.394, 0.291, 0.138], [0.291, 11.163, -0.147], [0.138, -0.147, 11.248]], "sites_fractional": [["O", 0.2702, 0.702, 0.9022], ["O", 0.9059, 0.1886, 0.869], ["O", 0.6886, 0.1469, 0.0224], ["O", 0.7157, 0.6117, 0.6974], ["Si", 0.6568, 0.0263, 0.9475], ["O", 0.3191, 0.0403, 0.7012], ["O", 0.729, 0.6999, 0.1962], ["O", 0.5684, 0.0878, 0.8531], ["O", 0.8773, 0.5057, 0.8424], ["Si", 0.8759, 0.8751, 0.9133], ["Hf", 0.6754, 0.515, 0.8474], ["Hf", 0.249, 0.1221, 0.0881], ["O", 0.3178, 0.3128, 0.6401], ["O", 0.5112, 0.5711, 0.8471], ["Hf", 0.8924, 0.6358, 0.7027], ["O", 0.8985, 0.9285, 0.28], ["O", 0.1298, 0.9443, 0.3386], ["Hf", 0.3842, 0.359, 0.1751], ["Si", 0.018, 0.0953, 0.8916], ["O", 0.9812, 0.9645, 0.9333], ["O", 0.7938, 0.3576, 0.2062], ["O", 0.8882, 0.6763, 0.5307], ["O", 0.3656, 0.5463, 0.175], ["O", 0.4581, 0.723, 0.056], ["Hf", 0.1873, 0.1825, 0.6684], ["O", 0.8399, 0.8217, 0.0391], ["Hf", 0.0263, 0.5365, 0.4848], ["Hf", 0.0313, 0.0792, 0.4503], ["O", 0.2445, 0.7403, 0.245], ["O", 0.7065, 0.072, 0.2622], ["O", 0.9184, 0.4563, 0.607], ["O", 0.583, 0.9577, 0.0498], ["O", 0.2508, 0.783, 0.6867], ["O", 0.426, 0.8984, 0.8487], ["Si", 0.1761, 0.8071, 0.3599], ["Hf", 0.6654, 0.5109, 0.5514], ["O", 0.4621, 0.1001, 0.358], ["Hf", 0.6561, 0.2496, 0.583], ["Hf", 0.491, 0.0029, 0.7026], ["Si", 0.8059, 0.4127, 0.3391], ["Si", 0.3606, 0.3335, 0.7769], ["O", 0.3694, 0.3562, 0.3463], ["Hf", 0.4214, 0.8872, 0.0303], ["O", 0.8027, 0.1778, 0.636], ["O", 0.4501, 0.411, 0.0115], ["Si", 0.7902, 0.6919, 0.0683], ["Hf", 0.639, 0.7052, 0.3472], ["Hf", 0.8972, 0.8279, 0.425], ["Hf", 0.2145, 0.6149, 0.7576], ["O", 0.2925, 0.4555, 0.8394], ["O", 0.7216, 0.5393, 0.3735], ["O", 0.9711, 0.3759, 0.0102], ["O", 0.2824, 0.2343, 0.8435], ["O", 0.7079, 0.6424, 0.9663], ["O", 0.101, 0.1653, 0.9855], ["O", 0.0694, 0.6126, 0.6665], ["O", 0.2109, 0.1049, 0.5003], ["O", 0.2352, 0.3164, 0.0865], ["O", 0.5472, 0.2761, 0.1764], ["O", 0.6969, 0.3633, 0.9544], ["O", 0.9118, 0.7738, 0.8139], ["O", 0.0788, 0.3096, 0.7711], ["Hf", 0.3481, 0.4371, 0.4994], ["Hf", 0.1488, 0.3466, 0.9318], ["O", 0.3442, 0.5755, 0.6368], ["Si", 0.8494, 0.0639, 0.2519], ["O", 0.758, 0.9518, 0.8731], ["O", 0.5319, 0.4027, 0.5504], ["O", 0.0934, 0.5292, 0.9168], ["O", 0.5502, 0.1204, 0.5976], ["O", 0.0712, 0.7235, 0.4047], ["O", 0.7123, 0.3845, 0.6983], ["O", 0.2162, 0.1417, 0.2572], ["O", 0.7437, 0.3417, 0.4499], ["O", 0.9105, 0.1501, 0.3509], ["O", 0.0252, 0.2032, 0.5874], ["O", 0.4882, 0.8588, 0.6045], ["O", 0.2892, 0.8433, 0.4439], ["O", 0.9384, 0.4521, 0.361], ["O", 0.3417, 0.6033, 0.409], ["Hf", 0.3885, 0.7314, 0.5529], ["Hf", 0.5486, 0.264, 0.9615], ["O", 0.1733, 0.4448, 0.4952], ["O", 0.4185, 0.1638, 0.0558], ["O", 0.3782, 0.9797, 0.1839], ["O", 0.4756, 0.7338, 0.2907], ["Hf", 0.308, 0.0309, 0.359], ["O", 0.4979, 0.3112, 0.7952], ["Hf", 0.9054, 0.2998, 0.6994], ["Hf", 0.2535, 0.9156, 0.8104], ["Si", 0.3613, 0.6553, 0.2748], ["Hf", 0.5468, 0.0997, 0.2051], ["O", 0.111, 0.0544, 0.78], ["O", 0.2515, 0.9613, 0.989], ["O", 0.9542, 0.951, 0.5288], ["O", 0.7244, 0.8266, 0.4251], ["Hf", 0.3948, 0.5868, 0.9743], ["O", 0.89, 0.1204, 0.1257], ["O", 0.9089, 0.6016, 0.0655], ["Si", 0.9583, 0.5131, 0.9607], ["Hf", 0.8296, 0.2686, 0.0531], ["O", 0.5542, 0.6448, 0.5052]]}, "run_times": ["r²SCAN and HSE06 on the channel's crystal in our DFT code (8 atoms): 279 s on 16 vCPUs (AMD EPYC).", "melt, quench and vibrations of the glass with PET-MAD, 6 runs (102 atoms): 1,969 to 2,621 s each on 4 vCPUs (AMD EPYC).", "r²SCAN relaxation of the glass in our DFT code, 6 runs (102 atoms): 174 to 953 s each on 16 vCPUs (AMD EPYC, Intel Xeon).", "levels of the glass in our DFT code, once with HSE06 and twice with dielectric-dependent PBE0, 6 runs (102 atoms): 341 to 704 s each on 16 vCPUs (AMD EPYC, Intel Xeon).", "melt and quench of the insulator on the channel with PET-MAD, 10 runs (241 atoms): 587 to 2,357 s each on 16 vCPUs (AMD EPYC, Intel Xeon).", "r²SCAN relaxation of the stack in our DFT code, 10 runs (241 atoms): 244 to 782 s each on 16 vCPUs (AMD EPYC, Intel Xeon)."]}